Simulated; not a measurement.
{"formula": "RaLaBr4", "space_group": "C2/c", "property": "relaxed structure and formation energy", "method": {"name": "r²SCAN+rVV10", "program": "dft", "known_error": "On compounds with a large volume per atom in our tests, it missed measured formation enthalpies by 0.06 eV per atom and volumes by 1.7% on average."}, "notes": ["A learned potential took the relaxation's first steps, and DFT finished it. No distortion of lower symmetry was looked for, except any that an order of spins or orbitals brings, so the crystal may be unstable against one.", "The values with spin–orbit coupling rest on a further run, with no atom moved. All the others leave it out.", "The hull is built from a list of measured and predicted phases of these elements, in the same method. Most of those were relaxed by a learned potential and then loosely by DFT, which in a few left the potential's cell as it was.", "A label such as Br1 counts that element's sites, in the structure's order.", "The formation energy is relative to bcc Ra, double hcp La and solid Br₂.", "Our list of phases has no other structure of this formula, so none was compared.", "Nearly all the compounds of Ra from which the hull is built are copies of like elements' compounds, so a missing competing phase is likelier than usual.", "Radium has no stable isotope, so this crystal is radioactive."], "caution": "Some of these results are doubtful; see the notes after them.", "values": {"formation_energy_eV_per_atom": -2.293, "energy_above_hull_meV_per_atom": 1, "cohesive_energy_eV_per_atom": 4.26, "band_gap_eV": 0.0, "states_at_fermi_level_per_eV_per_atom": 0.09, "unenhanced_sommerfeld_coefficient_mJ_per_K2_per_mol_of_atoms": 0.21, "density_g_per_cm3": 5.44, "volume_Å3_per_atom": 34.8, "magnetic_order": "none", "list_of_orders": [{"order": "parallel spins", "energy_meV_per_magnetic_atom": 0}, {"order": "no moments", "energy_meV_per_magnetic_atom": 24}], "formation_energy_with_spin_orbit_eV_per_atom": -2.288, "band_gap_with_spin_orbit_eV": 0.0, "states_at_fermi_level_with_spin_orbit_per_eV_per_atom": 0.09, "dimensions_of_bonding": 3, "is_polar": false, "nearest_neighbours_Å": {"La–Br": 3.15, "Ra–Br": 3.37}, "neighbours": {"Ra": "8 Br (4 at 3.37, 2 at 3.38 and 2 at 3.43 Å)", "La": "8 Br (6 at 3.15 and 2 at 3.17 Å) and 2 La at 3.52 Å [LaBr₈ square antiprism]", "Br1": "2 La at 3.15 and 3.17 Å and 2 Ra at 3.37 Å", "Br2": "2 La at 3.15 Å and 2 Ra at 3.38 and 3.43 Å"}, "lowest_mixture_of_other_formulas": [{"formula": "RaBr2", "space_group": "Pnma", "share_of_atoms": 0.5, "formation_energy_eV_per_atom": -2.511, "structure_is_by_analogy": true}, {"formula": "La2Br5", "space_group": "P2_1/m", "share_of_atoms": 0.389, "formation_energy_eV_per_atom": -2.213, "structure_is_from": "the Materials Project"}, {"formula": "LaBr", "space_group": "P6_3/mmc", "share_of_atoms": 0.111, "formation_energy_eV_per_atom": -1.605, "structure_is_by_analogy": true}], "energy_above_that_mixture_meV_per_atom": 1}, "structure": {"cell": {"a": 9.796, "b": 14.202, "c": 7.031, "beta": 121.38}, "sites": [["Ra", "4e", 0, 0.1365, 0.25], ["La", "4e", 0, 0.5006, 0.25], ["Br", "8f", 0.1127, 0.3277, 0.5823], ["Br", "8f", 0.2069, 0.0639, 0.7863]], "relaxed_in": "r²SCAN+rVV10", "before_relaxation": {"source": "a guess, made by putting other elements into another crystal's structure, with its cell estimated from like compounds, by learned potentials and a fit to DFT's volumes", "space_group": "C2/c", "cell": {"a": 9.576, "b": 14.308, "c": 7.049, "beta": 118.32}, "sites": [["Ra", "4e", 0, 0.1286, 0.25], ["La", "4e", 0, 0.5008, 0.25], ["Br", "8f", 0.1097, 0.3281, 0.5673], ["Br", "8f", 0.2105, 0.0687, 0.8126]]}}, "notes_on_the_results": {"notes": ["The states at the Fermi level are averaged over about 0.1 eV. Its bands overlap so little that this average may be what gives it most of them, so they and the Sommerfeld coefficient are only rough.", "Through its 8 Br, Ra shares faces with 2 La, edges with 4 Ra and 3 La, and corners with 4 La. Through its 8 Br, La shares faces with 2 Ra and 2 La, edges with 3 Ra, and corners with 4 Ra.", "The relaxed crystal is itself among the listed phases, one built by analogy with a form of BaLaI₄.", "This is the lowest state found from two collinear starts. The list's distances and energies, per La, are from rougher runs with fewer k-points, on the structure relaxed from parallel spins.", "With fewer k-points, parallel spins kept moments of up to 0.1 μB, which their final run lost.", "It has no gap, as the valence and conduction bands overlap, by at least 0.03 eV.", "With spin–orbit coupling it has no gap, as the valence and conduction bands overlap by at least 0.03 eV. Without it there is none, as they overlap by at least 0.03 eV. The two overlaps come from different k-points, so a change in them needn't all be the coupling's.", "Its bands, in r²SCAN+rVV10, touch or overlap only slightly, and that functional can close a real gap."]}, "run_times": {"relaxation_and_ground_state": ["The learned potential PET-MAD, first guess at the structure, which DFT may not use (12 atoms): 8 s on 4 vCPUs (AMD EPYC).", "r²SCAN+rVV10 single point, 2 runs (12 atoms): 36 s (48 k-points, light settings) and 1.7 min (24 k-points, spin-polarised) on 4 vCPUs (Intel Xeon).", "r²SCAN+rVV10 single point, 5 runs (12 atoms): from 20 s (48 k-points, spin-polarised, light settings) to 2.5 min (224 k-points, spin-polarised) on 16 vCPUs (Intel Xeon), summing to 5.1 min.", "r²SCAN+rVV10 relaxation, 2 runs (12 atoms, 96 k-points, spin-polarised, 10 steps): 6.0 to 7.7 min each on 16 vCPUs (Intel Xeon).", "r²SCAN+rVV10 single point with band energies, 3 runs (12 atoms, 60 k-points): from 19 s (bands at 26 k-points) to 64 s (bands at 106 k-points) on 16 vCPUs (Intel Xeon), summing to 1.9 min.", "r²SCAN+rVV10 single point with density of states (12 atoms, 54 k-points, 432-point k-mesh for the density of states): 31 s on 16 vCPUs (Intel Xeon).", "r²SCAN+rVV10+SOC single point with density of states (12 atoms, 54 k-points, 432-point k-mesh for the density of states): 5.9 min on 16 vCPUs (Intel Xeon).", "r²SCAN+rVV10+SOC single point with band energies (12 atoms, 54 k-points, bands at 8 k-points): 1.9 min on 16 vCPUs (Intel Xeon).", "Together these used 7.8 vCPU-hours."]}}